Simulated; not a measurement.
{"series": "Ions by the loss of H from MH3(NMe2), in the gas", "what_changes": "the central atom, M", "about": "These values are gathered from the members' own records, and the series may have further members that aren't given here. A pair of members is compared in the methods that have both. The methods disagree on it if two put it in opposite orders, each by more than any stated margin, and it's otherwise too close to tell if one is within that margin. Signs are counted likewise. A percentage is null where the mean size is within the margin. Agreement between methods doesn't show that they're right.", "quantities": [{"quantity": "the threshold at 0 K of dissociative attachment, with the electron on what is lost, in eV", "methods_and_checks": ["A threshold is the least energy that an electron has to bring for the parts at rest, with no barrier or resonance calculated, and a negative one means that the step gives out energy. Single points in PySCF, in a triple-zeta basis with diffuse functions (quadruple zeta for CCSD(T)), on ωB97X-D3(BJ) structures, with a shared spin–orbit shift and, unless the value is vertical, zero-point energy. A member may never have been made. Each ion has the lowest form that any start reached. Other isomers weren't searched for, and may lie lower. Thresholds of attachment aren't checked against measurements."], "members": [{"member": "e⁻ + SiH3(NMe2) → SiH2(NMe2) + H⁻", "ωB97M-V": 3.02, "PBE0-D3(BJ)": 2.97, "r²SCAN-D4": 2.88, "B2GP-PLYP-D3(BJ)": 3.17, "CCSD(T)": 3.06}, {"member": "e⁻ + GeH3(NMe2) → GeH2(NMe2) + H⁻", "ωB97M-V": 2.57, "PBE0-D3(BJ)": 2.61, "r²SCAN-D4": 2.5, "B2GP-PLYP-D3(BJ)": 2.77, "CCSD(T)": 2.68}, {"member": "e⁻ + SnH3(NMe2) → SnH2(NMe2) + H⁻", "ωB97M-V": 2.24, "PBE0-D3(BJ)": 2.25, "r²SCAN-D4": 2.11, "B2GP-PLYP-D3(BJ)": 2.38, "CCSD(T)": 2.3}], "agreement": {"margin": 0.05, "all methods": {"on_each_member's_sign": {"agree": 3, "disagree": 0}, "on_each_pair's_order": {"agree": 3, "disagree": 0}}, "PBE0-D3(BJ) against ωB97M-V": {"on_each_member's_sign": {"agree": 3, "disagree": 0}, "on_each_pair's_order": {"agree": 3, "disagree": 0}, "mean_difference": 0.0, "mean_absolute_difference_as_percent_of_the_mean_size": 1.3, "mean_absolute_difference_in_changes_between_members_as_percent_of_their_mean_size": 11.5}, "r²SCAN-D4 against ωB97M-V": {"on_each_member's_sign": {"agree": 3, "disagree": 0}, "on_each_pair's_order": {"agree": 3, "disagree": 0}, "mean_difference": -0.113, "mean_absolute_difference_as_percent_of_the_mean_size": 4.3, "mean_absolute_difference_in_changes_between_members_as_percent_of_their_mean_size": 9.0}, "B2GP-PLYP-D3(BJ) against ωB97M-V": {"on_each_member's_sign": {"agree": 3, "disagree": 0}, "on_each_pair's_order": {"agree": 3, "disagree": 0}, "mean_difference": 0.163, "mean_absolute_difference_as_percent_of_the_mean_size": 6.3, "mean_absolute_difference_in_changes_between_members_as_percent_of_their_mean_size": 7.7}, "CCSD(T) against ωB97M-V": {"on_each_member's_sign": {"agree": 3, "disagree": 0}, "on_each_pair's_order": {"agree": 3, "disagree": 0}, "mean_difference": 0.07, "mean_absolute_difference_as_percent_of_the_mean_size": 2.7, "mean_absolute_difference_in_changes_between_members_as_percent_of_their_mean_size": 9.0}}}, {"quantity": "the threshold at 0 K of dissociative ionisation, in eV", "methods_and_checks": ["A threshold is the least energy that an electron has to bring for the parts at rest, with no barrier or resonance calculated, and a negative one means that the step gives out energy. Single points in PySCF, in a triple-zeta basis with diffuse functions (quadruple zeta for CCSD(T)), on ωB97X-D3(BJ) structures, with a shared spin–orbit shift and, unless the value is vertical, zero-point energy. A member may never have been made. Each ion has the lowest form that any start reached. Other isomers weren't searched for, and may lie lower. The check that follows covers only the members that are marked as within it. On 16 measured thresholds of dissociative ionisation (of halomethanes, three hydrides and three carbonyls), ωB97M-V is off by a mean of 0.25 eV (2.1%), which passes the limit of 3% that was set beforehand, as do its trends."], "members": [{"member": "e⁻ + SiH3(NMe2) → SiH2(NMe2)⁺ + H + 2 e⁻", "ωB97M-V": 9.98, "PBE0-D3(BJ)": 9.94, "r²SCAN-D4": 9.97, "B2GP-PLYP-D3(BJ)": 9.87, "CCSD(T)": 10.01}, {"member": "e⁻ + GeH3(NMe2) → GeH2(NMe2)⁺ + H + 2 e⁻", "ωB97M-V": 9.78, "PBE0-D3(BJ)": 9.7, "r²SCAN-D4": 9.74, "B2GP-PLYP-D3(BJ)": 9.64, "CCSD(T)": 9.77}, {"member": "e⁻ + SnH3(NMe2) → SnH2(NMe2)⁺ + H + 2 e⁻", "ωB97M-V": 9.64, "PBE0-D3(BJ)": 9.5, "r²SCAN-D4": 9.54, "B2GP-PLYP-D3(BJ)": 9.45, "CCSD(T)": 9.59}], "agreement": {"margin": 0.05, "all methods": {"on_each_member's_sign": {"agree": 3, "disagree": 0}, "on_each_pair's_order": {"agree": 3, "disagree": 0}}, "PBE0-D3(BJ) against ωB97M-V": {"on_each_member's_sign": {"agree": 3, "disagree": 0}, "on_each_pair's_order": {"agree": 3, "disagree": 0}, "mean_difference": -0.0867, "mean_absolute_difference_as_percent_of_the_mean_size": 0.9, "mean_absolute_difference_in_changes_between_members_as_percent_of_their_mean_size": 29.4}, "r²SCAN-D4 against ωB97M-V": {"on_each_member's_sign": {"agree": 3, "disagree": 0}, "on_each_pair's_order": {"agree": 3, "disagree": 0}, "mean_difference": -0.05, "mean_absolute_difference_as_percent_of_the_mean_size": 0.5, "mean_absolute_difference_in_changes_between_members_as_percent_of_their_mean_size": 26.5}, "B2GP-PLYP-D3(BJ) against ωB97M-V": {"on_each_member's_sign": {"agree": 3, "disagree": 0}, "on_each_pair's_order": {"agree": 3, "disagree": 0}, "mean_difference": -0.147, "mean_absolute_difference_as_percent_of_the_mean_size": 1.5, "mean_absolute_difference_in_changes_between_members_as_percent_of_their_mean_size": 23.5}, "CCSD(T) against ωB97M-V": {"on_each_member's_sign": {"agree": 3, "disagree": 0}, "on_each_pair's_order": {"agree": 3, "disagree": 0}, "mean_difference": -0.01, "mean_absolute_difference_as_percent_of_the_mean_size": 0.3, "mean_absolute_difference_in_changes_between_members_as_percent_of_their_mean_size": 23.5}}}, {"quantity": "the threshold at 0 K of dissociative attachment, with the electron on what remains, in eV", "methods_and_checks": ["A threshold is the least energy that an electron has to bring for the parts at rest, with no barrier or resonance calculated, and a negative one means that the step gives out energy. Single points in PySCF, in a triple-zeta basis with diffuse functions (quadruple zeta for CCSD(T)), on ωB97X-D3(BJ) structures, with a shared spin–orbit shift and, unless the value is vertical, zero-point energy. A member may never have been made. Each ion has the lowest form that any start reached. Other isomers weren't searched for, and may lie lower. Thresholds of attachment aren't checked against measurements."], "members": [{"member": "e⁻ + SiH3(NMe2) → SiH2(NMe2)⁻ + H", "ωB97M-V": 2.62, "PBE0-D3(BJ)": 2.56, "r²SCAN-D4": 2.6, "B2GP-PLYP-D3(BJ)": 2.7, "CCSD(T)": 2.66}, {"member": "e⁻ + GeH3(NMe2) → GeH2(NMe2)⁻ + H", "ωB97M-V": 1.78, "PBE0-D3(BJ)": 1.77, "r²SCAN-D4": 1.75, "B2GP-PLYP-D3(BJ)": 1.84, "CCSD(T)": 1.85}, {"member": "e⁻ + SnH3(NMe2) → SnH2(NMe2)⁻ + H", "ωB97M-V": 1.11, "PBE0-D3(BJ)": 1.06, "r²SCAN-D4": 1.03, "B2GP-PLYP-D3(BJ)": 1.07, "CCSD(T)": 1.1}], "agreement": {"margin": 0.05, "all methods": {"on_each_member's_sign": {"agree": 3, "disagree": 0}, "on_each_pair's_order": {"agree": 3, "disagree": 0}}, "PBE0-D3(BJ) against ωB97M-V": {"on_each_member's_sign": {"agree": 3, "disagree": 0}, "on_each_pair's_order": {"agree": 3, "disagree": 0}, "mean_difference": -0.04, "mean_absolute_difference_as_percent_of_the_mean_size": 2.2, "mean_absolute_difference_in_changes_between_members_as_percent_of_their_mean_size": 3.3}, "r²SCAN-D4 against ωB97M-V": {"on_each_member's_sign": {"agree": 3, "disagree": 0}, "on_each_pair's_order": {"agree": 3, "disagree": 0}, "mean_difference": -0.0433, "mean_absolute_difference_as_percent_of_the_mean_size": 2.4, "mean_absolute_difference_in_changes_between_members_as_percent_of_their_mean_size": 4.0}, "B2GP-PLYP-D3(BJ) against ωB97M-V": {"on_each_member's_sign": {"agree": 3, "disagree": 0}, "on_each_pair's_order": {"agree": 3, "disagree": 0}, "mean_difference": 0.0333, "mean_absolute_difference_as_percent_of_the_mean_size": 3.3, "mean_absolute_difference_in_changes_between_members_as_percent_of_their_mean_size": 7.9}, "CCSD(T) against ωB97M-V": {"on_each_member's_sign": {"agree": 3, "disagree": 0}, "on_each_pair's_order": {"agree": 3, "disagree": 0}, "mean_difference": 0.0333, "mean_absolute_difference_as_percent_of_the_mean_size": 2.2, "mean_absolute_difference_in_changes_between_members_as_percent_of_their_mean_size": 5.3}}}]}